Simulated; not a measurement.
{"formula": "CaGaO(BO3)", "space_group": "Ccc2", "property": "surface energy and band edges", "of": {"face": "(0 1 0)", "termination": "O, with Ca at 0.53 Å beneath it as cut"}, "method": {"name": "r²SCAN on a slab, with HSE06 for the band edges that are marked so", "program": "dft", "known_error": "In our tests on ten faces, ionisation energies were on average 0.4 eV off in HSE06 and 0.8 in r²SCAN, and up to 1.1 and 1.7 too low (MgO), and seven faces' affinities 0.3 and 0.4 eV off on average, and up to 0.9 and 1.2; the surface energy is untested."}, "notes": ["The band edges are the crystal's own, and leave out the face's states in the gap.", "The cut breaks 8.2 Ca–O (2.33 Å) bonds per nm², for the two new faces together.", "The slab is bare and stoichiometric. A learned potential (PET-OMat) chose its cut and starting positions, from which r²SCAN relaxed it, with its middle held. A reconstruction may have been missed.", "The remaining notes are on the crystal's structure and ground state.", "The gap in r²SCAN is typically 20 to 30% too narrow, by our tests."], "values": {"surface_energy_J_per_m2": 0.43, "ionisation_energy_eV": 6.48, "electron_affinity_eV": 1.8, "ionisation_energy_hse06_eV": 7.3, "electron_affinity_hse06_eV": 1.44, "gap_at_face_eV": 4.57, "filled_surface_states_above_valence_top_eV": 0.11, "tensile_surface_stress_averaged_over_directions_N_per_m": 0.0, "outer_atoms_move_out_from_slab_middle_A": {"O": -0.13}}, "structure": {"cell": {"a": 8.302, "b": 15.485, "c": 5.846}, "sites": [["Ca", "8d", 0.1421, 0.0909, 0], ["Ga", "8d", 0.0178, 0.2941, 0.2731], ["B", "8d", 0.24, 0.3917, 0.5401], ["O", "8d", 0.0368, 0.2288, 0.0182], ["O", "8d", 0.129, 0.0569, 0.5735], ["O", "8d", 0.1528, 0.3701, 0.7333], ["O", "8d", 0.1971, 0.3641, 0.3229]], "relaxed_in": "r²SCAN", "starting_structure": "a measured one from the Crystallography Open Database", "slab": {"atoms": 84, "thickness_A": 23.2, "surface_cell": {"a": 5.85, "b": 8.3, "gamma": 90.0}}}, "ground_state": {"method": "r²SCAN", "program": "dft", "energy_above_hull_meV_per_atom": 10, "magnetic_order": "none"}, "run_times": {"this_property": ["The learned potential PET-OMat, first guess at the structure, which DFT may not use (28 atoms): 10 s on 4 vCPUs (Intel Xeon).", "The learned potential PET-OMat, screening and relaxations of candidate slabs, 4 runs: from 3.8 min (at most 128 atoms, 1 face) to 16 min (at most 128 atoms, 13 faces) on 16 vCPUs, summing to 30 min.", "r²SCAN relaxation in a fixed cell (56 atoms, 6 k-points, cell with vacuum, 5 steps): 40 s on 4 vCPUs (AMD EPYC 9R45).", "r²SCAN single point, 3 runs: from 27 s (28 atoms, 48 k-points) to 80 s (56 atoms, 12 k-points, cell with vacuum) on 4 vCPUs, summing to 2.3 min.", "r²SCAN relaxation in a fixed cell, 4 runs (cell with vacuum): from 24 s (56 atoms, 6 k-points, 5 steps) to 70 s (112 atoms, 3 k-points, 7 steps) on 16 vCPUs (AMD EPYC), summing to 2.7 min.", "r²SCAN single point, 5 runs (cell with vacuum): from 13 s (56 atoms, 6 k-points) to 60 s (112 atoms, 4 k-points) on 16 vCPUs (AMD EPYC), summing to 2.9 min.", "r²SCAN single point, 2 runs: 27 s (28 atoms, 36 k-points) and 40 s (56 atoms, 6 k-points, cell with vacuum) on 4 vCPUs (AMD EPYC).", "r²SCAN single point with band energies, 2 runs (84 atoms, 12 k-points, bands at 22 k-points, cell with vacuum): 95 s to 1.9 min each on 16 vCPUs (AMD EPYC).", "r²SCAN single point with band energies, 2 runs (28 atoms, bands at 1 k-point): 20 s (24 k-points) and 23 s (32 k-points) on 4 vCPUs (AMD EPYC).", "HSE06 single point with band energies (28 atoms, 24 k-points, bands at 1 k-point): 28 s on 16 vCPUs (AMD EPYC).", "HSE06 single point, 2 runs (56 atoms, 6 k-points, cell with vacuum): 76 to 84 s each on 16 vCPUs (AMD EPYC).", "Together these used 12 vCPU-hours.", "These runs were for 3 cuts of its faces together."]}}